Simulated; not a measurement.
{"formula": "Ni13Pt3", "space_group": "Amm2", "property": "Bader charges", "method": {"name": "r²SCAN, with Bader's analysis of the density", "program": "our DFT code", "known_error": "In our tests on over 100 crystals, our DFT code's and VASP's mean charges of an element differed by 0.01 e in the median, and by about 0.3 e at most, in perchlorates, where our DFT code's match a calculation with all the electrons."}, "notes": ["Sites are numbered by element in the order of the structure's list, and are given only where an element's atoms differ by 0.05 e or more.", "A Bader charge is not an oxidation state: in a salt it's usually smaller, and in an alloy it also counts how the atoms share the space.", "Our own script averages the atoms' charges, and gives any maximum of the density on a bond between two like atoms of a non-metal or metalloid to those atoms.", "Electrons between the atoms, as in an electride, count as an atom's unless the density has a maximum there.", "The values leave out spin–orbit coupling.", "The remaining notes are on the crystal's structure and ground state.", "r²SCAN can give a metal moments that are too large, or that the real one lacks, and can choose the wrong order."], "values": {"mean_charges_e": {"Ni": 0.14, "Pt": -0.61}, "charges_of_unlike_sites_e": {"Ni1": 0.13, "Ni2": 0.09, "Ni3": 0.14, "Ni4": 0.06, "Ni5": 0.12, "Ni6": 0.21, "Ni7": 0.17, "Pt1": -0.57, "Pt2": -0.63}, "mean_basin_volumes_Å3": {"Ni": 10.5, "Pt": 16.2}}, "structure": {"cell": {"a": 7.168, "b": 7.147, "c": 7.233}, "sites": [["Ni", "2a", 0, 0, 0], ["Ni", "2a", 0, 0, 0.4829], ["Ni", "2b", 0.5, 0, 0.4876], ["Ni", "4c", 0.2464, 0, 0.2478], ["Ni", "4d", 0, 0.2404, 0.2417], ["Ni", "4e", 0.5, 0.2472, 0.2486], ["Ni", "8f", 0.2437, 0.2488, 0.4915], ["Pt", "2b", 0.5, 0, 0.0054], ["Pt", "4c", 0.243, 0, 0.7376]], "relaxed_in": "r²SCAN", "starting_structure": "a calculated one from the Alexandria database"}, "ground_state": {"method": "r²SCAN", "program": "our DFT code", "energy_above_hull_meV_per_atom": 23, "magnetic_order": "ferromagnetic"}, "run_times": {"this_property": ["Our DFT code, r²SCAN single point with Bader charges (16 atoms, 500 k-points, spin-polarised): 3.6 min on 16 vCPUs (AMD EPYC)."]}}